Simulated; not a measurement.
{"formula": "TiFe2B4", "space_group": "Immm", "property": "magnetocrystalline anisotropy and orbital moments", "method": {"name": "r²SCAN with spin–orbit coupling, in the projected form, by second variation, summed by tetrahedra", "program": "dft", "known_error": "On 20 ferromagnetic metals in our tests, given their measured structures and orders, it had the measured easy direction for 16 and the anisotropy constant within a factor of two for 10, but another order can reverse its sign. r²SCAN has no unique form for spins that can tilt. On 60 random magnets with small cells, in the DFT code but with smearing, older PAW data and coarser k-meshes, the spin–orbit part in its multicollinear form, which we trust less, differed from the projected form's by a median of 21%, and had the other sign for 6. In the projected form, second variation came within 10% of self-consistent runs for 56 of the 58 of those that had both."}, "notes": ["The anisotropy field is 2K/M, the magnetic hardness is √(K/μ₀M²), and the bound on the energy product is for a coercivity as large as that field.", "The anisotropy is for 0 K, and includes the dipolar energy. We haven't tested the orbital moments against measurements.", "An element's sites are numbered as they come in the structure.", "The remaining notes are on the crystal's structure and ground state.", "r²SCAN puts the magnetic metals Cr, Fe and Co too low in energy beside many of their compounds, so one that has been made can seem unstable, most of all where that element is among its competing phases.", "r²SCAN can give a metal moments that are too large, or that the real one lacks, and can choose the wrong order."], "caution": "The crystal's structure or ground state is in some doubt; see the notes after the results.", "structure": {"cell": {"a": 2.98, "b": 3.082, "c": 12.741}, "sites": [["Ti", "2a", 0, 0, 0], ["Fe", "4j", 0.5, 0, 0.1888], ["B", "4i", 0, 0, 0.431], ["B", "4j", 0.5, 0, 0.3585]], "relaxed_in": "r²SCAN", "starting_structure": "a calculated one from the Alexandria database"}, "values": {"anisotropy_constant_MJ_per_m3": 0.76, "anisotropy_energy_meV_per_magnetic_atom": 0.14, "easy_axis": "b", "hard_axis": "c", "direction_is_clear_of_the_k_point_error": true, "anisotropy_field_T": 2.2, "magnetic_hardness_parameter": 1.1, "bound_on_the_energy_product_kJ_per_m3": 159, "spin_magnetisation_T": 0.89, "orbital_moments_μB": {"spins along b": {"Ti": 0.012, "Fe": 0.049}, "spins along a": {"Ti": 0.007, "Fe": 0.035}}}, "ground_state": {"method": "r²SCAN", "program": "dft", "energy_above_hull_meV_per_atom": 55, "magnetic_order": "ferromagnetic", "kind_of_order_is_decided_in_this_method": false}, "notes_on_the_results": {"notes": ["Spin–orbit coupling is added to the collinear state by second variation. In r²SCAN the spin moments within atomic spheres are Ti 0.04, Fe 2.28, B2 −0.04 μB.", "The easiest direction is b. Spins along a cost 0.140 meV per magnetic atom more, and along c, the hardest, 0.279. The barrier between the first two is K = 0.76 MJ/m³, to within about 0.02 from the k-points and how they are summed.", "In meV per magnetic atom, the energy along a less that along b is made of +0.133 from spin–orbit coupling in second variation with smearing, +0.007 from removing the smearing and −0.001 from the dipolar fields between the atoms (without a sample's shape). Half the change in each element's spin–orbit energy is Ti +0.007, Fe +0.125, B +0.000. That splits what two elements cause together equally between them, and would add up to the first part if second order were exact.", "Orbital moments are means over a site's atoms, projected on orthogonalised (Löwdin) atomic orbitals, in second variation, and positive where parallel to the atom's spin.", "The dipolar part is summed over the spin density of the run without spin–orbit coupling. It leaves out each atom's field on itself, taking an atom to be all the points that lie nearest to it.", "In its projected form, r²SCAN sees the spin density only along the direction that is being tested, so a tilt of the spins away from that direction has no exchange field.", "The finest k-mesh has 5,400 points. The directions' energies are summed on it by tetrahedra, which have no smearing but converge more slowly with the k-mesh. The density, the spin and orbital moments and the elements' shares have a Gaussian smearing of 0.1 eV. The PAW data and the cutoff, of 561 eV, are the defaults of the DFT code.", "The remaining notes are on the crystal's structure and ground state.", "The magnetic order is undecided, since the lowest states are too close to rank with confidence."]}, "run_times": {"this_property": ["r²SCAN single point (7 atoms, 675 k-points, spin-polarised): 37 s on 4 vCPUs (Intel Xeon).", "NumPy and SciPy, dipolar sum over the spin density: 7 s on 4 vCPUs (Intel Xeon).", "r²SCAN single point with force-theorem magnetic anisotropy, continued from the converged state (7 atoms, 675 k-points, 5,400-point k-mesh for the non-self-consistent bands, spin-polarised): 7.8 min on 4 vCPUs (Intel Xeon).", "Together these used 34 vCPU-minutes."]}}